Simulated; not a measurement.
{"formula": "La2IBr5", "space_group": "Pm", "property": "spin–orbit splittings at the band edges", "method": {"name": "r²SCAN with spin–orbit coupling", "program": "dft", "known_error": "In our tests on 11 semiconductors with no atom heavier than tellurium, r²SCAN's split-off energies were typically 5% under the measured ones (in Carrier and Wei, arXiv:cond-mat/0403409), while its gaps are usually too narrow, and its spin splittings have had only one test against measurement (Sakano et al., arXiv:1205.3005)."}, "notes": ["The bands, and so the gap, were made self-consistent with spin–orbit coupling, with no atom moved.", "Coordinates of k are in the reciprocal axes of the conventional cell.", "The remaining notes are on the crystal's structure and ground state.", "The gap of a halide in r²SCAN+rVV10 is typically 25 to 35% too narrow, by our tests.", "With spin–orbit coupling a gap in r²SCAN+rVV10 is usually too narrow, so it needn't be nearer the real one than the gap without."], "structure": {"cell": {"a": 7.907, "b": 4.53, "c": 8.144, "beta": 117.8}, "sites": [["La", "1a", 0, 0, 0], ["La", "1b", 0.3386, 0.5, 0.6675], ["I", "1a", 0.4027, 0, 0.4077], ["Br", "1a", 0.0589, 0, 0.63], ["Br", "1a", 0.5784, 0, 0.9418], ["Br", "1b", 0.2743, 0.5, 0.0156], ["Br", "1b", 0.7682, 0.5, 0.7352], ["Br", "1b", 0.9709, 0.5, 0.2485]], "relaxed_in": "r²SCAN+rVV10", "starting_structure": "a calculated one from the Open Quantum Materials Database"}, "values": {"r²SCAN_gap_without_the_coupling_eV": 3.26, "r²SCAN_gap_with_the_coupling_eV": 3.04, "valence_top_at": "Γ", "conduction_bottom_at": "near k = (0, 0.33, 0)", "valence_spin_splitting_meV": 0, "valence_spin_splitting_coefficient_α_eV_Å": "under 0.05", "conduction_spin_splitting_meV": 10}, "ground_state": {"method": "r²SCAN+rVV10", "program": "dft", "energy_above_hull_meV_per_atom": 8, "magnetic_order": "none"}, "notes_on_the_results": {"notes": ["Without the coupling, the valence edge at Γ has three levels within 163 meV. With it, the second pair of levels there lies 111 meV lower than the first, and the third 830 meV lower. The closest fit to one threefold level has a split-off energy of 764 meV. That doesn't count as a value, since without the coupling another level lies 593 meV lower, and the coupling here may be strong enough to mingle the two.", "Without the coupling, the conduction edge isn't a threefold level that lies clear of the other bands, so it gets no split-off energy.", "Spins at the valence edge: the band's two branches lie within 1 meV of each other. Near Γ they have no splitting that is linear in k, or one with a coefficient under 0.05 eV Å. The fit gives about 0.048, which is too small to be resolved here.", "Spins at the conduction edge: the band's two branches lie 10 meV apart, with their spins roughly along [2 0 1]. The edge is a valley away from the k-points at which time reversal makes them meet, so it has no linear coefficient. Of such points the band comes nearest to the edge at Γ, 4.6 meV higher, near which its branches part by 2αk, with α of 0.07 eV Å along [0 1 0] and next to nothing across it."]}, "run_times": {"this_property": ["r²SCAN single point, 2 runs (8 atoms): 7 s (45 k-points) and 15 s (144 k-points) on 4 vCPUs (AMD EPYC).", "r²SCAN single point with band energies, 2 runs (8 atoms, 45 k-points): 15 s (bands at 25 k-points) and 19 s (bands at 96 k-points) on 4 vCPUs.", "r²SCAN+SOC single point with band energies (8 atoms, 45 k-points, with a search for the band edges over many further k-points): 35 s on 16 vCPUs (AMD EPYC).", "Together these used 13 vCPU-minutes."]}}